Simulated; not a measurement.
{"formula": "Cu3Mg(OH)6Cl2", "space_group": "P-3m1", "property": "orbital make-up of the electronic states", "method": {"name": "r²SCAN+U+rVV10 (U = 3 eV on Cu), with Löwdin's projections of the states", "program": "our DFT code", "known_error": "In our tests on eleven compounds of Cr to Ni, VASP's U, which acts on other orbitals than our DFT code's, gave the d states 1 to 9 points more of the valence edge, in one made the lowest empty state another band's, and moved the d states' centre up by up to 0.4 eV and the anion's p down by up to 0.6 in the five where those were compared, while another choice of orbitals often changes a share by 10 to 60% of itself."}, "notes": ["Our DFT code projects the states on free atoms' orbitals, made orthogonal by Löwdin's method, and our own script averages over energy, so counts and shares are approximate.", "A shell's centre is the mean energy of the middle 80% of its filled states, over all its element's atoms, and its marks are the means around their 10% and 90% points. Its count includes its share of the bonds, so a formally empty shell has one too.", "What a shell has below the lowest energy that is counted, as in the 2s bands of N, O and F, is left out, so its count can be short.", "Energies are from the valence-band top, and states are counted down to −12 eV. A shell may have gaps between its marks, so its centre is a mean and needn't be a level. Weight in a distant band can pull a mark far out, and the centre too.", "The U lowers the filled states of the shell that it acts on and raises the empty ones, so these figures depend on its size.", "The shares of the highest filled and the lowest empty state are means over any states that are degenerate with them. Those within 0.3 eV can differ, since a flatter band nearby can outweigh that state.", "The rest of the states lies in shells that aren't named, such as most elements' outer s, or in no orbital, as between the atoms. Most metals' empty p shells aren't projected on, so their neighbours' counts and shares take in part of that weight.", "The remaining notes are on the crystal's structure and ground state.", "In our tests on ten oxides and oxychlorides of divalent Cu, the gap in r²SCAN with a U missed measured ones by 0.4 eV on average, and was from 1.0 too narrow to 0.4 too wide.", "r²SCAN+U+rVV10 can choose the wrong magnetic order, or give one to a crystal that really has none."], "caution": "The crystal's structure or ground state is in some doubt; see the notes after the results.", "values": {"filled_shells": {"Cu 3d": {"electrons_per_atom": 9.2, "centre_eV": -3.42, "lower_mark_eV": -5.7, "upper_mark_eV": -1.5}, "O 2p": {"electrons_per_atom": 5.2, "centre_eV": -4.03, "lower_mark_eV": -7.2, "upper_mark_eV": -1.3}, "H 1s": {"electrons_per_atom": 0.3, "centre_eV": -6.43, "lower_mark_eV": -7.8, "upper_mark_eV": -3.0}, "Cl 3p": {"electrons_per_atom": 5.7, "centre_eV": -1.58, "lower_mark_eV": -3.6, "upper_mark_eV": -0.5}}, "shares_within_0.3_eV_of_the_valence_band_top_percent": {"O 2p": 66, "Cu 3d": 23, "Cl 3p": 10, "the rest": 2}, "shares_within_0.3_eV_of_the_conduction_band_bottom_percent": {"Cu 3d": 69, "O 2p": 24, "Cl 3p": 1, "H 1s": 1, "the rest": 5}, "shares_of_the_highest_filled_state_percent": {"O 2p": 75, "Cu 3d": 24, "the rest": 1}, "shares_of_the_lowest_empty_state_percent": {"Cu 3d": 72, "O 2p": 20, "H 1s": 1, "the rest": 7}, "other_spins_edge_below_the_valence_band_top_eV": 0.34, "other_spins_edge_above_the_conduction_band_bottom_eV": 2.03, "top_and_bottom_have_opposite_spins": true}, "structure": {"cell": {"a": 6.21, "c": 5.693}, "sites": [["Cu", "3e", 0.5, 0, 0], ["Mg", "1a", 0, 0, 0], ["O", "6i", 0.175, 0.825, 0.1597], ["H", "6i", 0.1993, 0.8007, 0.3243], ["Cl", "2d", "1/3", "2/3", 0.6329]], "relaxed_in": "r²SCAN+U+rVV10 (U = 3 eV on Cu)", "starting_structure": "a measured one from the Crystallography Open Database"}, "ground_state": {"method": "r²SCAN+U+rVV10", "program": "our DFT code", "energy_above_hull_meV_per_atom": 0, "magnetic_order": "ferromagnetic", "kind_of_order_is_decided_in_this_method": false}, "notes_on_the_results": {"notes": ["The remaining notes are on the crystal's structure and ground state.", "The magnetic order is undecided, since the lowest states are too close to rank with confidence.", "The electrons with a U may settle in several states, and this is the lowest that a search found in this cell."]}, "run_times": {"this_property": ["Our DFT code, r²SCAN+U+rVV10 single point with density of states (18 atoms, 5×5×5 k-mesh, 1,210-point k-mesh for the density of states, spin-polarised): 38 s on 16 vCPUs (AMD EPYC)."]}}